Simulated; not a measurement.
{"formula": "TiW7", "space_group": "P4/mmm", "property": "surface energy and work function", "of": {"face": "(1 0 1)", "terminations": ["TiW, with 2 W at 0.91 Å beneath it as cut", "2 W, with 2 W at 0.91 Å and 2 W at 1.83 Å beneath it as cut"]}, "method": {"name": "r²SCAN on a slab", "program": "dft", "known_error": "In our r²SCAN tests, work functions were 0.2 eV too low on average and up to 0.7 (37 faces of 16 crystals), and five elements' mean surface energies within 21% of measurement; compounds' are untested."}, "notes": ["The surface stress is rough: in our test on one face of a metal, it went from 0.8 to 1.9 N/m with the mesh and the thickness.", "The cut breaks 49.0 W–W (2.74 to 3.17 Å) and 20.2 Ti–W (2.74 to 3.16 Å) bonds per nm², for the two new faces together.", "The slab's two sides differ, so its energy and stress are their means, and any pair of numbers is in the order of the terminations.", "The slab is bare and stoichiometric. A learned potential (PET-OMat) chose its cut and starting positions, from which r²SCAN relaxed it, with its middle held. A reconstruction may have been missed, and no other thickness was tried.", "The values leave out spin–orbit coupling."], "structure": {"cell": {"a": 4.474, "c": 6.326}, "sites": [["Ti", "1a", 0, 0, 0], ["W", "1b", 0, 0, 0.5], ["W", "1c", 0.5, 0.5, 0], ["W", "1d", 0.5, 0.5, 0.5], ["W", "4i", 0, 0.5, 0.2507]], "relaxed_in": "r²SCAN", "starting_structure": "a calculated one from the Open Quantum Materials Database", "slab": {"atoms": 24, "thickness_A": 11.0, "surface_cell": {"a": 4.47, "b": 7.75, "gamma": 90.0}}}, "values": {"mean_surface_energy_J_per_m2": 3.74, "work_function_eV": [3.73, 4.24], "mean_tensile_surface_stress_averaged_over_directions_N_per_m": 1.9, "outer_atoms_move_out_from_slab_middle_A": [{"W": -0.25, "Ti": -0.1}, {"W": -0.27}]}, "ground_state": {"method": "r²SCAN", "program": "dft", "energy_above_hull_meV_per_atom": 0, "magnetic_order": "none"}, "notes_on_the_results": {"notes": ["Another cut of this face gives 3.75 J/m², as the mean of its two sides.", "Another cut of this face gives 3.78 J/m²."]}, "run_times": {"this_property": ["The learned potential PET-OMat, first guess at the structure, which DFT may not use (8 atoms): 8 s on 4 vCPUs (AMD EPYC).", "The learned potential PET-OMat, screening and relaxations of candidate slabs, 4 runs (at most 112 atoms): from 17 s (1 face) to 2.2 min (13 faces) on 16 vCPUs, summing to 3.4 min.", "r²SCAN relaxation in a fixed cell (24 atoms, 54 k-points, cell with vacuum, 5 steps): 4 s on one H100 GPU.", "r²SCAN relaxation in a fixed cell, 4 runs (cell with vacuum): from 15 s (16 atoms, 81 k-points, 4 steps) to 2.2 min (48 atoms, 27 k-points, 6 steps) on 16 vCPUs, summing to 5.4 min.", "r²SCAN single point, 5 runs: from 20 s (8 atoms, 1,755 k-points) to 89 s (24 atoms, 117 k-points, cell with vacuum) on 4 vCPUs, summing to 4.0 min.", "r²SCAN single point, 5 runs: from 32 s (24 atoms, 91 k-points, cell with vacuum) to 2.4 min (48 atoms, 52 k-points, cell with vacuum) on 16 vCPUs (AMD EPYC), summing to 6.5 min.", "Together these used 4.3 vCPU-hours and 4 s of an H100.", "These runs were for 5 cuts of its faces together."]}}